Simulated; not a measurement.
{"formula": "Ba2HgAsP", "space_group": "Cmc2_1", "property": "electric field gradients and quadrupole couplings", "method": {"name": "r²SCAN+rVV10", "program": "dft", "known_error": "These runs use's own PAW data, which differ from the ground state's."}, "notes": ["The gradients are for atoms at rest. Vzz is the tensor's principal value of largest size. A coupling is the size of eQVzz/h, for the isotope's tabulated quadrupole moment Q (Stone, IAEA, INDC(NDS)-0833, 2021). A site's number counts its element's sites in the structure's order.", "Spin–orbit coupling is left out, which can move the gradients at and beside Hg. In our tests it moved some heavy elements' by next to nothing, and Bi's in Bi₂Se₃ by over half.", "We haven't compared a gradient at Hg with measurement, so the known error doesn't cover it."], "caution": "Some of these results are doubtful; see the notes after them.", "values": {"sites": {"Ba1": {"Vzz_1e21_V_per_m2": 5.34, "asymmetry": 0.53, "isotope": "137Ba", "quadrupole_coupling_size_MHz": 30.5, "highest_NQR_line_MHz": 15.9}, "Ba2": {"Vzz_1e21_V_per_m2": 8.43, "asymmetry": 0.34, "isotope": "137Ba", "quadrupole_coupling_size_MHz": 48.1, "highest_NQR_line_MHz": 24.5}, "Hg": {"Vzz_1e21_V_per_m2": -17.3, "asymmetry": 0.94, "Vzz_axis": "along a", "isotope": "201Hg", "quadrupole_coupling_size_MHz": 162, "highest_NQR_line_MHz": 92.0}, "As": {"Vzz_1e21_V_per_m2": -18.0, "asymmetry": 0.98, "isotope": "75As", "quadrupole_coupling_size_MHz": 135, "highest_NQR_line_MHz": 77.8}, "P": {"Vzz_1e21_V_per_m2": -7.86, "asymmetry": 0.71}}}, "structure": {"cell": {"a": 4.525, "b": 17.127, "c": 8.048}, "sites": [["Ba", "4a", 0, 0.0377, 0], ["Ba", "4a", 0, 0.2082, 0.3492], ["Hg", "4a", 0, 0.4012, 0.1507], ["As", "4a", 0, 0.4357, 0.7989], ["P", "4a", 0, 0.1704, 0.7331]], "relaxed_in": "r²SCAN+rVV10", "starting_structure": "a calculated one from the Open Quantum Materials Database"}, "ground_state": {"method": "r²SCAN+rVV10", "program": "dft", "energy_above_hull_meV_per_atom": 4, "magnetic_order": "none"}, "notes_on_the_results": {"notes": ["Where the asymmetry is near 1, Vzz's sign and axis say little.", "The remaining notes are on the crystal's structure and ground state.", "In r²SCAN+rVV10, a gap as narrow as this crystal's is often half the real one, or less."]}, "run_times": {"this_property": ["r²SCAN+rVV10 single point with electric field gradients (10 atoms, 144 k-points): 46 s on 4 vCPUs (Intel Xeon)."]}}